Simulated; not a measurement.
{"formula": "LiAuGa2Se4", "space_group": "I-4", "property": "spin–orbit splittings at the band edges", "method": {"name": "r²SCAN with spin–orbit coupling", "program": "dft", "known_error": "In our tests on 11 semiconductors with no atom heavier than tellurium, r²SCAN's split-off energies were typically 5% under the measured ones (in Carrier and Wei, arXiv:cond-mat/0403409), while its gaps are usually too narrow, and its spin splittings have had only one test against measurement (Sakano et al., arXiv:1205.3005)."}, "notes": ["The bands, and so the gap, were made self-consistent with spin–orbit coupling, with no atom moved.", "Coordinates of k are in the reciprocal axes of the conventional cell.", "The remaining notes are on the crystal's structure and ground state.", "The gap in r²SCAN is typically 20 to 30% too narrow, by our tests."], "values": {"r²SCAN_gap_without_the_coupling_eV": 1.19, "r²SCAN_gap_with_the_coupling_eV": 1.12, "valence_top_at": "near k = (0.01, 0.02, 0)", "conduction_bottom_at": "Γ", "valence_split_off_energy_eV": 0.1, "valence_spin_splitting_meV": 6, "valence_spin_splitting_coefficient_α_eV_Å": 0.18, "conduction_spin_splitting_meV": 0, "conduction_spin_splitting_coefficient_α_eV_Å": 0.26}, "structure": {"cell": {"a": 5.89, "c": 11.004}, "sites": [["Li", "2a", 0, 0, 0], ["Au", "2c", 0, 0.5, 0.25], ["Ga", "2b", 0, 0, 0.5], ["Ga", "2d", 0, 0.5, 0.75], ["Se", "8g", 0.2276, 0.2555, 0.6219]], "relaxed_in": "r²SCAN", "starting_structure": "a calculated one from the Open Quantum Materials Database"}, "ground_state": {"method": "r²SCAN", "program": "dft", "energy_above_hull_meV_per_atom": 42, "magnetic_order": "none"}, "notes_on_the_results": {"notes": ["Without the coupling, the valence edge at Γ has three levels within 72 meV. With it, the second pair of levels there lies 71 meV lower than the first, and the third 152 meV lower. That fits one threefold level which the crystal field has split, with a split-off energy of 103 meV, though the levels' orbitals weren't examined.", "Without the coupling, the conduction edge isn't a threefold level that lies clear of the other bands, so it gets no split-off energy.", "Spins at the valence edge: the band's two branches lie 6.4 meV apart. The edge lies 0.018 Å⁻¹ from Γ, where time reversal makes them meet, and 1.3 meV higher than the band there. Near Γ they part by 2αk, with a linear coefficient α of 0.18 eV Å across [0 0 1] and next to nothing along it. The spins turn the opposite way to k as k goes round the point, in Dresselhaus's pattern. Their component along any one axis makes up at most 50% of their squared length, with each direction of k weighted by its splitting squared. Rashba's pattern makes up 0% of the spins' squared length, with the same weights.", "Spins at the conduction edge: the band's two branches lie within 1 meV of each other. Near Γ they part by 2αk, with a linear coefficient α of 0.26 eV Å across [0 0 1] and next to nothing along it. The spins turn the opposite way to k as k goes round the point, in Dresselhaus's pattern. Their component along any one axis makes up at most 50% of their squared length, with each direction of k weighted by its splitting squared. Rashba's pattern makes up 0% of the spins' squared length, with the same weights."]}, "run_times": {"this_property": ["r²SCAN+SOC single point with band energies (8 atoms, 4×4×4 k-mesh, with a search for the band edges over many further k-points): 30 s on 16 vCPUs (Intel Xeon)."]}}